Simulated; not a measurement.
{"formula": "FePt5Cu2", "space_group": "I4/mmm", "property": "electric field gradients and quadrupole couplings", "method": {"name": "r²SCAN", "program": "dft", "known_error": "These runs use the DFT code's usual PAW data, as the ground state did."}, "notes": ["The gradients are for atoms at rest. Vzz is the tensor's principal value of largest size. A coupling is the size of eQVzz/h, for the isotope's tabulated quadrupole moment Q (Stone, IAEA, INDC(NDS)-0833, 2021). A site's number counts its element's sites in the structure's order.", "Spin–orbit coupling is left out, which can move the gradients at and beside Pt. In our tests it moved some heavy elements' by next to nothing, and Bi's in Bi₂Se₃ by over half.", "The gradients are those of the magnetic state, whose order, uneven filling of the orbitals or slight distortion can give a site a gradient or an asymmetry that the structure's symmetry forbids. Where it makes a site's atoms differ, the largest is given. An NQR line leaves out the hyperfine field of that order, which would split it.", "The remaining notes are on the crystal's structure and ground state.", "r²SCAN puts the magnetic metals Cr, Fe and Co too low in energy beside many of their compounds, so one that has been made can seem unstable, most of all where that element is among its competing phases.", "r²SCAN can give a metal moments that are too large, or that the real one lacks, and can choose the wrong order."], "caution": "Some of these results are doubtful; see the notes after them.", "structure": {"cell": {"a": 3.922, "c": 14.638}, "sites": [["Fe", "2a", 0, 0, 0], ["Pt", "2b", 0, 0, 0.5], ["Pt", "8g", 0, 0.5, 0.1288], ["Cu", "4e", 0, 0, 0.2504]], "relaxed_in": "r²SCAN", "starting_structure": "a calculated one from the Alexandria database"}, "values": {"sites": {"Fe": {"Vzz_1e21_V_per_m2": -1.8, "asymmetry": 0.0}, "Pt1": {"Vzz_1e21_V_per_m2": -4.97, "asymmetry": 0.0, "Vzz_axis": "along c"}, "Pt2": {"Vzz_1e21_V_per_m2": 6.27, "asymmetry": 0.82, "Vzz_axis": "along c"}, "Cu": {"Vzz_1e21_V_per_m2": -0.06, "asymmetry": 0.0, "isotope": "63Cu", "quadrupole_coupling_size_MHz": 0.335, "highest_NQR_line_MHz": 0.168}}}, "ground_state": {"method": "r²SCAN", "program": "dft", "energy_above_hull_meV_per_atom": 11, "magnetic_order": "ferromagnetic"}, "notes_on_the_results": {"notes": ["By Löwdin's projections in the DFT code, Pt1's d orbitals hold 8.96 electrons, and dxy + dx²−y² − (dxz + dyz)/2 − dz² is +0.09, with z along the axis of Vzz; Pt2's d orbitals hold 9.07 electrons, and dxy + dx²−y² − (dxz + dyz)/2 − dz² is −0.07, with z along the axis of Vzz. These counts move charge from anions to cations, so they compare only between sites with like neighbours, and to about 0.03 electron. A positive imbalance makes Vzz more positive, but uneven p orbitals, which aren't counted, often outweigh it.", "The gradient at Pt1 and Pt2 is what is left of large parts that cancel.", "At Fe and Cu, a coarser mesh of k-points may change the gradient by up to a quarter, or by 0.04 × 10²¹ V/m² where it is small.", "We haven't compared a gradient at Pt1 and Pt2 with measurement, so the known error doesn't cover it.", "Where the asymmetry is near 1, Vzz's sign and axis say little."]}, "run_times": {"this_property": ["r²SCAN single point with electric field gradients (8 atoms, 3,888 k-points, spin-polarised): 51 s on 16 vCPUs (Intel Xeon).", "r²SCAN single point with electric field gradients on a coarser k-mesh as a check (8 atoms, 1,728 k-points, spin-polarised): 3.7 min on 4 vCPUs (Intel Xeon).", "r²SCAN single point (8 atoms, 784 k-points, spin-polarised): 89 s on 4 vCPUs (AMD EPYC).", "Together these used 34 vCPU-minutes."]}}